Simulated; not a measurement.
{"formula": "ScMgCu4Al2", "space_group": "P4/mmm", "property": "electric field gradients and quadrupole couplings", "method": {"name": "r²SCAN", "program": "dft", "known_error": "In our tests on 74 crystals, 83 quadrupole couplings of various elements lay typically 10% from the measured ones, and within 25% four times in five, though small ones can be far off."}, "notes": ["The gradients are for atoms at rest. Vzz is the tensor's principal value of largest size. A coupling is the size of eQVzz/h, for the isotope's tabulated quadrupole moment Q (Stone, IAEA, INDC(NDS)-0833, 2021). A site's number counts its element's sites in the structure's order.", "At Sc, Mg, Al1 and Al2, a coarser mesh of k-points may change the gradient by up to a quarter, or by 0.04 × 10²¹ V/m² where it is small."], "caution": "Some of these results are doubtful; see the notes after them.", "structure": {"cell": {"a": 4.315, "c": 6.142}, "sites": [["Sc", "1a", 0, 0, 0], ["Mg", "1d", 0.5, 0.5, 0.5], ["Cu", "4i", 0, 0.5, 0.2522], ["Al", "1b", 0, 0, 0.5], ["Al", "1c", 0.5, 0.5, 0]], "relaxed_in": "r²SCAN", "starting_structure": "a calculated one from the Open Quantum Materials Database"}, "values": {"sites": {"Sc": {"Vzz_1e21_V_per_m2": -0.43, "asymmetry": 0.0, "isotope": "45Sc", "quadrupole_coupling_size_MHz": 2.26, "highest_NQR_line_MHz": 0.485}, "Mg": {"Vzz_1e21_V_per_m2": 0.23, "asymmetry": 0.0, "isotope": "25Mg", "quadrupole_coupling_size_MHz": 1.11, "highest_NQR_line_MHz": 0.333}, "Cu": {"Vzz_1e21_V_per_m2": -0.5, "asymmetry": 0.4, "Vzz_axis": "at right angles to c", "isotope": "63Cu", "quadrupole_coupling_size_MHz": 2.67, "highest_NQR_line_MHz": 1.37}, "Al1": {"Vzz_1e21_V_per_m2": -1.82, "asymmetry": 0.0, "isotope": "27Al", "quadrupole_coupling_size_MHz": 6.44, "highest_NQR_line_MHz": 1.93}, "Al2": {"Vzz_1e21_V_per_m2": 1.63, "asymmetry": 0.0, "isotope": "27Al", "quadrupole_coupling_size_MHz": 5.77, "highest_NQR_line_MHz": 1.73}}}, "ground_state": {"method": "r²SCAN", "program": "dft", "energy_above_hull_meV_per_atom": 61, "magnetic_order": "none"}, "notes_on_the_results": {"notes": ["At Cu, a coarser mesh of k-points changes the gradient by 6%.", "By Löwdin's projections, Cu's d orbitals hold 9.75 electrons, and dxy + dx²−y² − (dxz + dyz)/2 − dz² is +0.01, with z along the axis of Vzz. These counts move charge from anions to cations, so they compare only between sites with like neighbours, and to about 0.03 electron. A positive imbalance makes Vzz more positive, but uneven p orbitals, which aren't counted, often outweigh it."]}, "run_times": {"this_property": ["r²SCAN single point with electric field gradients (8 atoms, 3,528 k-points): 15 s on 16 vCPUs (AMD EPYC).", "r²SCAN single point with electric field gradients (8 atoms, 1,694 k-points): 21 s on 4 vCPUs (AMD EPYC).", "r²SCAN single point (8 atoms, 768 k-points): 19 s on 4 vCPUs (AMD EPYC).", "Together these used 6.7 vCPU-minutes."]}}